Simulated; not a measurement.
{"formula": "AgPdF5", "space_group": "Immm", "property": "electric field gradients and quadrupole couplings", "method": {"name": "r²SCAN", "program": "dft", "known_error": "In our tests on 74 crystals, none a known magnet or with a U, 83 quadrupole couplings lay typically 10% from the measured ones, but small ones can be far off, and in four salts with nearly degenerate d orbitals Fe's Mössbauer splittings were mostly 1.6 to 3 times too large."}, "notes": ["The gradients are for atoms at rest. Vzz is the tensor's principal value of largest size. A site's number counts its element's sites in the structure's order.", "The gradients are those of the magnetic state, whose order, uneven filling of the orbitals or slight distortion can give a site a gradient or an asymmetry that the structure's symmetry forbids. Where it makes a site's atoms differ, the largest is given.", "The remaining notes are on the crystal's structure and ground state.", "Without a U, r²SCAN can turn an insulating oxide or halide with moments into a metal.", "r²SCAN can give a metal moments that are too large, or that the real one lacks, and can choose the wrong order."], "caution": "Some of these results are doubtful; see the notes after them.", "values": {"sites": {"Ag": {"Vzz_1e21_V_per_m2": 8.85, "asymmetry": 0.31, "Vzz_axis": "along c (towards a neighbouring F)"}, "Pd": {"Vzz_1e21_V_per_m2": null}, "F1": {"Vzz_1e21_V_per_m2": 27.9, "asymmetry": 0.08}, "F2": {"Vzz_1e21_V_per_m2": 18.9, "asymmetry": 0.49}, "F3": {"Vzz_1e21_V_per_m2": 26.0, "asymmetry": 0.0}}}, "structure": {"cell": {"a": 3.987, "b": 6.517, "c": 8.118}, "sites": [["Ag", "2a", 0, 0, 0], ["Pd", "2c", 0.5, 0.5, 0], ["F", "2d", 0.5, 0, 0.5], ["F", "4h", 0, 0.2971, 0.5], ["F", "4i", 0, 0, 0.2595]], "relaxed_in": "r²SCAN", "starting_structure": "a calculated one from the Alexandria database"}, "ground_state": {"method": "r²SCAN", "program": "dft", "energy_above_hull_meV_per_atom": 22, "magnetic_order": "ferromagnetic", "kind_of_order_is_decided_in_this_method": false}, "notes_on_the_results": {"notes": ["In 10²¹ V/m², Vzz comes out as −4.09 (asymmetry 0.03) at Pd. That isn't given as a value, since it's what is left of large parts that cancel, on which our codes have disagreed.", "By Löwdin's projections, Ag's d orbitals hold 9.55 electrons, and dxy + dx²−y² − (dxz + dyz)/2 − dz² is +0.34, with z along the axis of Vzz. These counts move charge from anions to cations, so they compare only between sites with like neighbours, and to about 0.03 electron. A positive imbalance makes Vzz more positive, but uneven p orbitals, which aren't counted, often outweigh it.", "At F1, F2 and F3, a coarser mesh of k-points may change the gradient by up to a quarter, or by 0.04 × 10²¹ V/m² where it is small.", "The remaining notes are on the crystal's structure and ground state.", "The magnetic order is undecided, since the lowest states are too close to rank with confidence."]}, "run_times": {"this_property": ["r²SCAN single point with electric field gradients, 2 runs (7 atoms, spin-polarised): 40 s (1,728 k-points) and 86 s (4,608 k-points) on 16 vCPUs (AMD EPYC).", "r²SCAN single point (7 atoms, 864 k-points, spin-polarised): 22 s on 16 vCPUs (AMD EPYC).", "Together these used 39 vCPU-minutes."]}}